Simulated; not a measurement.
{"material": "amorphous SiO₂/largely crystalline HfO₂ with an oxide layer of Ac, at 10.9×10¹⁴ cations/cm²", "family": "thinner and thicker dipole layers between amorphous silica and largely crystalline hafnia", "design": {"dopant": "Ac", "codopant": null, "share": 50, "cations": 12}, "added_cations_1e14_per_cm2": {"Ac": 10.88}, "method": "Learned potentials made this structure. NEP89 quenched the two films, and PET-MAD relaxed them, and then, with every mass set to 25 u, melted the middle of the stack at 5000 K, held it at 3200 K for 4.5 ps, cooled it to 1400 K in 9 ps and then to 100 K, and relaxed it. r²SCAN at 500 eV (PAW, Γ point, dipole correction) then relaxed it for up to 12 steps, towards 0.12 eV/Å. Atoms tagged 0 stayed where the potentials put them, and those tagged 2 moved as one body. The undoped stacks' and crystalline oxides' values were calculated beforehand in the DFT code, with the same PAW files. A threshold shift is the vacuum step of a blank, which is the same stack with a layer of HfO₂, less this stack's. The blank's layer has as many cations as this one. What HSE06 adds to the blank is taken from a blank with eight. No cell was tested for whether bonds still join the silica to the hafnia.", "check_against_measurements": "At this dose the method failed its check. With La, Al and Y, mean shifts from the blank were 0.37 V off, where predicting no shift gives 0.29, though the three came out in the measured order. From the stack with no layer, which wasn't the check's zero, they were 0.20 V off. The measured values were interpolated or scaled from other doses, and the other elements and quantities are unchecked at this one. No measured shift was compared for Ac.", "limits": "There is no silicon channel, gate metal or fixed charge, and the layer was put at the interface by hand. The potentials have no explicit long-range electrostatics. PET-MAD's energies favour large dipoles more than r²SCAN's do, so it probably exaggerates differences between layers. The slab's free faces can set its gap. The melt's height is fixed by an assumed volume for each oxide, which the added thickness mostly repeats.", "note": "This is one small glass. Its step scatters from glass to glass by 0.6 to 1.2 V, depending on the layer, so only the mean of many is a prediction. A state's shares are as the DFT code divides it among the atoms, and another division would give other shares.", "zero_of_the_shifts": "The blank only adds HfO₂ to HfO₂, which should shift nothing, yet its vacuum step lies 0.41 ± 0.05 V from that of the stack with no layer, for an unknown cause. So the zero of these shifts is unsure by about that much, and those from the blank were mostly more negative than the measured ones.", "threshold_shift_of_all_cells_V": {"mean": -0.761, "standard_error": 0.081, "cells": 127, "mean_from_the_stack_with_no_layer": -0.349}, "r2SCAN": {"vacuum_step_hafnia_less_silica_eV": -1.863, "slab_gap_eV": 3.603, "highest_filled_state_shares": {"Si": 0.02, "O": 0.94, "Hf": 0.01, "Ac": 0.03}, "lowest_empty_state_shares": {"Si": 0.0, "O": 0.47, "Hf": 0.51, "Ac": 0.01}, "threshold_shift_V": 0.065, "largest_force_left_eV_per_angstrom": 0.109, "dopants": {"Ac": {"effective_coordination_number": 5.55, "oxygen_bond_angstrom": 2.53, "share_of_its_oxygens_on_Si": 0.37, "share_of_its_oxygens_on_Hf": 0.58}}, "Si_O_Si_bridges": 40, "oxygens_on_one_Si": 16, "O_O_bonds": 0}, "structure_from_the_learned_potentials": {"cell_angstrom": [10.5, 10.5, 32.0], "elements": "Si O Si O O O O Si Si Si O Si Si O O O O O Si O O O Si Si O O Si O O Si Si O Si O O O O O Si O O Si O O O O O Si Si O O O O Si Si O O O O O O Si Si O O O O Si O Si O O O Hf Hf O Hf Hf O Hf Hf O O O O O O O O O Hf Hf Hf O O O O O O O Hf Hf Hf Hf O O O O Hf O O O Hf O O Hf O O O O O Hf O O O O O Hf O O O O Hf O Hf Hf Hf Hf O O O O O Hf Ac Ac Ac Ac Ac Ac O Ac O Ac O O O O Ac O O O O O O Ac O O O Ac Ac O O O", "tags": "111110010000110110011101010101100001001110000101001011000001110010111011222111211211211111222111121211121212111112122212112122121112111112111221111111111111111111111111111111", "positions_angstrom": [[6.338, 6.901, 9.694], [3.796, 9.993, 13.688], [1.761, 4.362, 10.694], [0.441, 10.12, 12.415], [7.253, 0.368, 9.949], [4.228, 0.771, 6.089], [3.615, 0.023, 8.443], [10.498, 6.794, 10.196], [8.544, 1.323, 6.204], [1.654, 8.799, 6.709], [7.317, 7.693, 6.186], [6.32, 3.353, 6.241], [8.019, 5.986, 11.974], [7.166, 2.988, 10.227], [10.498, 6.438, 8.63], [6.637, 6.191, 11.142], [9.078, 6.591, 10.887], [3.289, 8.769, 6.54], [4.272, 9.977, 7.058], [6.578, 8.465, 9.85], [1.599, 3.266, 11.848], [2.532, 7.974, 14.914], [1.027, 1.058, 5.92], [5.813, 2.965, 9.284], [3.034, 5.487, 8.106], [4.645, 2.123, 9.978], [7.544, 6.204, 6.828], [1.481, 10.39, 15.131], [8.376, 9.32, 8.069], [5.359, 9.423, 13.415], [7.358, 2.954, 11.84], [3.107, 3.1, 7.215], [0.102, 6.146, 7.05], [7.594, 2.522, 5.656], [7.888, 10.376, 5.789], [8.155, 4.364, 12.234], [9.104, 5.886, 6.521], [1.35, 9.315, 8.25], [9.758, 7.906, 16.874], [9.814, 0.034, 9.947], [0.895, 5.713, 11.071], [2.081, 4.222, 7.75], [1.308, 1.248, 7.526], [0.946, 4.78, 6.743], [2.177, 1.953, 5.142], [8.544, 6.897, 17.233], [8.712, 1.345, 7.849], [6.821, 9.622, 10.917], [7.343, 9.203, 6.789], [6.665, 4.953, 6.248], [7.963, 9.23, 11.94], [1.139, 9.95, 5.662], [5.446, 9.94, 11.805], [4.063, 5.451, 9.356], [8.544, 0.18, 8.973], [5.803, 9.532, 7.181], [6.145, 2.661, 7.719], [0.892, 7.412, 6.4], [7.179, 6.339, 8.407], [8.315, 1.915, 12.676], [1.42, 3.788, 9.203], [0.486, 9.893, 10.842], [2.012, 0.276, 8.637], [4.918, 3.121, 5.404], [3.286, 4.926, 10.695], [10.025, 1.533, 5.56], [1.783, 0.33, 10.263], [2.868, 9.526, 15.009], [5.326, 4.507, 9.164], [3.613, 2.255, 5.915], [4.716, 6.9, 9.491], [0.588, 8.252, 10.638], [2.074, 9.77, 25.009], [9.08, 8.099, 26.14], [0.341, 5.662, 24.531], [3.664, 5.519, 17.723], [8.974, 2.846, 23.935], [5.326, 10.08, 17.785], [9.089, 4.673, 25.037], [3.708, 4.005, 21.46], [5.468, 7.844, 22.314], [7.33, 6.854, 26.267], [0.298, 1.589, 20.288], [7.345, 1.416, 23.728], [5.578, 1.707, 25.714], [2.612, 6.839, 20.141], [5.261, 2.427, 21.908], [6.39, 8.624, 17.018], [3.312, 2.354, 17.7], [5.928, 7.586, 20.405], [3.821, 0.371, 25.546], [7.322, 0.371, 25.558], [5.577, 8.107, 26.133], [2.31, 2.269, 21.921], [3.849, 3.733, 23.571], [0.683, 5.125, 14.875], [0.694, 8.587, 21.656], [3.832, 9.293, 26.85], [6.94, 9.939, 19.156], [9.08, 1.703, 25.73], [0.396, 0.189, 21.794], [2.421, 1.584, 19.466], [4.486, 6.668, 19.137], [3.84, 5.666, 24.53], [5.01, 4.806, 20.206], [2.079, 1.707, 25.712], [7.371, 6.667, 22.578], [2.069, 7.2, 24.333], [2.242, 1.47, 16.248], [3.794, 1.096, 23.683], [4.33, 0.864, 19.852], [6.099, 1.304, 17.101], [2.094, 2.763, 24.0], [5.591, 4.679, 25.027], [9.131, 2.815, 21.863], [0.319, 0.369, 25.557], [5.571, 7.199, 24.327], [3.83, 6.852, 26.27], [10.168, 4.56, 19.774], [0.326, 9.289, 26.858], [0.605, 2.666, 16.594], [3.973, 0.2, 21.834], [7.32, 9.292, 26.858], [2.184, 10.406, 20.773], [2.09, 4.677, 25.028], [0.331, 6.848, 26.276], [7.294, 3.932, 23.35], [7.345, 5.663, 24.529], [0.335, 3.67, 23.511], [6.412, 6.181, 18.408], [2.558, 2.39, 14.523], [5.579, 9.772, 24.998], [7.483, 7.969, 18.77], [3.548, 8.679, 22.239], [0.518, 3.558, 21.208], [9.212, 7.797, 22.187], [5.665, 2.784, 23.948], [2.076, 8.102, 26.138], [2.31, 3.585, 19.813], [1.973, 4.915, 21.996], [0.412, 1.079, 23.61], [9.083, 7.196, 24.332], [9.074, 9.766, 25.012], [2.1, 7.047, 22.089], [9.228, 1.289, 17.738], [6.706, 6.633, 15.431], [5.45, 3.58, 17.978], [1.384, 4.848, 17.596], [7.794, 4.872, 20.523], [1.635, 8.727, 18.897], [0.662, 7.194, 17.296], [7.251, 1.028, 21.042], [8.807, 1.556, 15.479], [0.254, 3.056, 13.993], [9.053, 9.882, 21.837], [8.333, 6.607, 13.428], [4.018, 8.574, 18.543], [5.516, 7.905, 13.804], [8.904, 10.157, 13.769], [0.085, 6.321, 22.56], [6.408, 10.357, 14.222], [5.784, 9.857, 22.071], [8.739, 7.314, 20.296], [9.739, 8.281, 15.301], [7.558, 2.832, 19.226], [6.546, 2.192, 14.841], [6.274, 4.323, 15.874], [9.455, 9.173, 17.895], [4.093, 6.128, 22.499], [3.66, 1.658, 11.949], [0.708, 7.088, 13.759], [3.702, 10.225, 16.284], [1.414, 0.525, 18.063], [5.868, 2.786, 12.54]]}, "structure_after_r2SCAN": {"cell_angstrom": [10.5, 10.5, 32.0], "elements": "Si O Si O O O O Si Si Si O Si Si O O O O O Si O O O Si Si O O Si O O Si Si O Si O O O O O Si O O Si O O O O O Si Si O O O O Si Si O O O O O O Si Si O O O O Si O Si O O O Hf Hf O Hf Hf O Hf Hf O O O O O O O O O Hf Hf Hf O O O O O O O Hf Hf Hf Hf O O O O Hf O O O Hf O O Hf O O O O O Hf O O O O O Hf O O O O Hf O Hf Hf Hf Hf O O O O O Hf Ac Ac Ac Ac Ac Ac O Ac O Ac O O O O Ac O O O O O O Ac O O O Ac Ac O O O", "tags": "111110010000110110011101010101100001001110000101001011000001110010111011222111211211211111222111121211121212111112122212112122121112111112111221111111111111111111111111111111", "positions_angstrom": [[6.328, 6.972, 9.679], [3.743, 10.461, 13.617], [1.682, 4.388, 10.652], [0.42, 10.046, 12.394], [7.249, 0.43, 9.907], [4.228, 0.771, 6.089], [3.615, 0.023, 8.443], [10.536, 6.886, 10.167], [8.544, 1.323, 6.204], [1.654, 8.799, 6.709], [7.317, 7.693, 6.186], [6.32, 3.353, 6.241], [8.094, 6.198, 11.91], [7.283, 3.122, 10.06], [10.498, 6.438, 8.63], [6.675, 6.292, 11.123], [9.099, 6.917, 10.841], [3.289, 8.769, 6.54], [4.272, 9.977, 7.058], [6.521, 8.545, 9.845], [1.485, 3.296, 11.79], [2.488, 8.552, 14.96], [1.027, 1.058, 5.92], [5.85, 3.009, 9.268], [3.034, 5.487, 8.106], [4.717, 2.152, 9.966], [7.544, 6.204, 6.828], [1.459, 11.01, 15.04], [8.376, 9.32, 8.069], [5.303, 9.849, 13.365], [7.468, 3.241, 11.659], [3.107, 3.1, 7.215], [0.102, 6.146, 7.05], [7.594, 2.522, 5.656], [7.888, 10.376, 5.789], [8.396, 4.585, 12.002], [9.104, 5.886, 6.521], [1.35, 9.315, 8.25], [9.813, 8.513, 16.768], [9.802, -0.015, 9.947], [0.835, 5.739, 11.031], [2.081, 4.222, 7.75], [1.308, 1.248, 7.526], [0.946, 4.78, 6.743], [2.177, 1.953, 5.142], [8.658, 7.495, 17.249], [8.712, 1.345, 7.849], [6.743, 9.732, 10.908], [7.343, 9.203, 6.789], [6.665, 4.953, 6.248], [7.829, 9.368, 12.004], [1.139, 9.95, 5.662], [5.363, 10.158, 11.717], [4.059, 5.459, 9.359], [8.544, 0.18, 8.973], [5.803, 9.532, 7.181], [6.145, 2.661, 7.719], [0.892, 7.412, 6.4], [7.179, 6.339, 8.407], [8.368, 2.179, 12.485], [1.38, 3.792, 9.168], [0.524, 9.908, 10.816], [2.012, 0.276, 8.637], [4.918, 3.121, 5.404], [3.244, 4.888, 10.667], [10.025, 1.533, 5.56], [1.765, 0.382, 10.247], [2.821, 10.099, 14.964], [5.329, 4.542, 9.145], [3.613, 2.255, 5.915], [4.701, 6.914, 9.506], [0.765, 8.282, 10.583], [2.184, 10.638, 24.878], [9.19, 8.966, 26.008], [0.451, 6.53, 24.399], [3.777, 6.25, 17.599], [9.071, 3.711, 23.787], [5.428, 10.725, 17.58], [9.199, 5.54, 24.905], [3.809, 4.785, 21.332], [5.578, 8.662, 22.151], [7.44, 7.722, 26.136], [0.398, 2.412, 20.215], [7.459, 2.256, 23.602], [5.688, 2.574, 25.582], [2.73, 7.622, 20.033], [5.384, 3.279, 21.811], [6.536, 9.316, 16.852], [3.272, 3.106, 17.55], [6.049, 8.338, 20.279], [3.931, 1.239, 25.415], [7.432, 1.238, 25.426], [5.687, 8.975, 26.001], [2.424, 3.079, 21.85], [3.963, 4.576, 23.474], [0.737, 5.664, 14.873], [0.792, 9.386, 21.562], [3.942, 10.161, 26.718], [7.019, 10.699, 18.99], [9.19, 2.57, 25.598], [0.5, 0.978, 21.663], [2.478, 2.36, 19.331], [4.592, 7.382, 18.988], [3.951, 6.533, 24.398], [5.113, 5.591, 20.109], [2.189, 2.574, 25.58], [7.481, 7.493, 22.468], [2.179, 8.068, 24.201], [2.276, 2.108, 16.105], [3.924, 1.91, 23.558], [4.401, 1.76, 19.778], [6.074, 1.988, 16.922], [2.201, 3.622, 23.861], [5.701, 5.547, 24.895], [9.218, 3.74, 21.736], [0.43, 1.236, 25.425], [5.681, 8.067, 24.195], [3.94, 7.72, 26.138], [10.307, 5.368, 19.62], [0.436, 10.156, 26.726], [0.625, 3.264, 16.414], [4.056, 1.008, 21.703], [7.43, 10.159, 26.726], [2.278, 11.196, 20.663], [2.2, 5.544, 24.896], [0.441, 7.716, 26.145], [7.395, 4.782, 23.259], [7.455, 6.531, 24.398], [0.441, 4.503, 23.428], [6.493, 6.926, 18.276], [2.72, 2.95, 14.403], [5.689, 10.639, 24.866], [7.581, 8.724, 18.627], [3.653, 9.489, 22.115], [0.62, 4.404, 21.062], [9.32, 8.616, 22.027], [5.778, 3.634, 23.812], [2.186, 8.97, 26.006], [2.436, 4.361, 19.726], [2.096, 5.722, 21.907], [0.501, 1.883, 23.472], [9.193, 8.063, 24.2], [9.184, 10.634, 24.88], [2.215, 7.862, 21.933], [9.288, 1.962, 17.579], [6.863, 7.181, 15.369], [5.465, 4.232, 17.865], [1.476, 5.528, 17.336], [7.882, 5.677, 20.31], [1.748, 9.461, 18.704], [0.749, 7.888, 17.184], [7.342, 1.855, 20.873], [8.86, 2.157, 15.293], [0.146, 3.619, 13.923], [9.149, 10.696, 21.69], [8.369, 6.735, 13.389], [4.161, 9.318, 18.462], [5.443, 8.358, 13.855], [8.857, 10.616, 13.665], [0.18, 7.12, 22.432], [6.313, 10.897, 14.08], [5.874, 10.669, 21.926], [8.843, 8.113, 20.179], [9.667, 8.745, 15.175], [7.652, 3.546, 19.072], [6.585, 2.788, 14.676], [6.359, 4.883, 15.784], [9.502, 9.84, 17.711], [4.204, 6.967, 22.391], [3.704, 2.046, 12.006], [0.771, 7.626, 13.643], [3.673, 10.825, 16.217], [1.434, 1.248, 18.001], [5.979, 3.269, 12.345]]}, "run_times": ["melt and quench of 2 cells with the learned potential PET-MAD, 64 runs (174 atoms): 2,699 to 5,147 s each on 4 vCPUs (AMD EPYC, Intel Xeon).", "r²SCAN relaxation, 128 runs (174 atoms): 419 to 4,135 s each on 16 vCPUs (AMD EPYC, Intel Xeon).", "a step, with no result as it stopped with an error, 8 runs: 7 to 9 s each on 16 vCPUs (AMD EPYC, Intel Xeon)."]}